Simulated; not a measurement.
{"guest": "Zn", "face": "Al₃Ta(110)", "about": "Zn in place of Ta, from the face inwards. That bears on whether it gathers at the face of a growing film of Al3Ta, or is buried in it. The face was cut from the crystal with a = 3.85, c = 8.55 Å, with Al outermost.", "method": "Plane-wave PAW DFT in VASP 6.6.1, with its usual datasets at 450 eV. rev-vdW-DF2 made the structures, from the proposals of the learned potential PET-MAD. RPBE, BEEF-vdW and r²SCAN+rVV10 are single points on those, with all lengths scaled to each one's own lattice. The face is an ideal one, in a small cell with no other defect, and energies are electronic unless they say otherwise. The slab is Al42Ta12, 10.8 Å thick with its lowest 18 atoms held, in a cell of 0.70 nm² by 24.4 Å. Its k-mesh is 3×3 for structures and 4×4 shifted for energies, which are extrapolated from a Gaussian smearing of 0.2 eV, and have a dipole correction. The slab's runs have no spin, and each state was tested for a magnet from one start in rev-vdW-DF2. Against rev-vdW-DF2's, lengths are +0.9% in RPBE, +0.2% in BEEF-vdW, -0.5% in r²SCAN+rVV10. The guest is counted from solid Zn, and the atom that it replaces from solid Ta, which needn't be in equilibrium with this compound.", "search": "One Ta atom was replaced in each of 2 of its planes. At each site, PET-MAD relaxed 32 starts up to 1.5 Å off the site, and DFT the lowest one or two that stayed within 2.4 Å of it and left the other atoms on theirs. Any structure in which whole planes of the film had slid was set aside, even if lower, since these values are for the unfaulted film. The guest may be lower between the atoms, on top of the face, or where a neighbour has filled the site, none of which is sought here, and nor is any barrier.", "known_errors": ["Our check against measurements, mostly quoted ones, had only lone atoms in pure metals, with no halogen and only two on a lattice site. It added the interstitials' zero-point energies. For the deepest H's energy against the enthalpy of solution in the bulk, in 14 cases (H), rev-vdW-DF2 was off by a mean 0.11 eV (24% of their mean size), and by 21% in the changes between them, which met our mark. The first figure is 42% in RPBE, 52% in BEEF-vdW and 23% in r²SCAN+rVV10. For the face's state against the deepest, beside the enthalpy of segregation, in 15 cases (C, S, Si and H), rev-vdW-DF2 was off by a mean 0.29 eV (23% of their mean size), and by 56% in the changes between them, which missed our mark. The first figure is 25% in RPBE, 25% in BEEF-vdW and 30% in r²SCAN+rVV10. Those on a lattice site were off by 0.70 eV (50%) and 0.75 eV (79%), against measurements that we had marked beforehand as weak.", "In random samples, the differences between a case's states and tops moved by a mean 0.01 eV (1% of their mean size) and at most 0.10 eV, in 174 cases, with two more k-points each way in rev-vdW-DF2. Lone atoms' formation energies then moved by a mean 0.01 eV (1% of their mean size) and at most 0.14 eV, in 171 cases. The Bader charges' grid wasn't tested.", "Our DFT code, a second code with its own datasets, differed on the energies between states and tops by a mean 0.02 eV (1% of their mean size) and at most 0.14 eV, in 122 cases, and in r²SCAN+rVV10 by a mean 0.02 eV (1% of their mean size) and at most 0.15 eV, in 122 cases. It didn't repeat the formation energies.", "On lattice sites, a larger slab moved those differences in rev-vdW-DF2 by a mean 0.11 eV (13% of their mean size) and at most 0.53 eV, in 18 cases, and the formation energies by a mean 0.09 eV (5% of their mean size) and at most 0.59 eV, in 20 cases.", "Between the atoms, a larger slab moved those differences in rev-vdW-DF2 by a mean 0.08 eV (4% of their mean size) and at most 0.37 eV, in 9 cases, and the formation energies by a mean 0.05 eV (4% of their mean size) and at most 0.20 eV, in 9 cases.", "With three times the starts, on the same potential, 1 of 119 states and 1 of 15 tops were new or over 0.05 eV lower."], "sites": [{"site_under_the_outermost_atoms_Å": 1.3, "the_guest_lies": "beside or over the vacancy, rather than in it", "formation_energy_eV": {"rev-vdW-DF2": 1.29, "RPBE": 1.32, "BEEF-vdW": 1.38, "r²SCAN+rVV10": 1.67, "range": "0.38 eV, 27% of their mean size", "signs": "agree"}, "energy_over_that_at_4.0_Å_eV": {"rev-vdW-DF2": -0.49, "RPBE": -0.44, "BEEF-vdW": -0.5, "r²SCAN+rVV10": -0.53, "range": "0.09 eV, 18% of their mean size", "signs": "agree"}, "in_rev-vdW-DF2": {"move_off_the_site_Å": 1.2, "height_over_the_clean_face's_outermost_atoms_Å": -0.06, "nearest_neighbours_Å": {"Al": [2.65, 2.65, 2.65, 2.65, 2.81, 2.81]}, "bader_charge_e": -0.53, "largest_move_of_a_film_atom_Å": 0.19, "it_and_its_neighbours_Å": "Zn 0.00 0.00 -0.06; Al -2.26 -1.37 0.14; Al 2.26 1.37 0.14; Al 2.26 -1.37 0.14; Al -2.26 1.37 0.14; Al 0.00 2.61 -1.11; Al 0.00 -2.61 -1.11"}}, {"site_under_the_outermost_atoms_Å": 4.0, "the_guest_lies": "in the site", "formation_energy_eV": {"rev-vdW-DF2": 1.78, "RPBE": 1.76, "BEEF-vdW": 1.88, "r²SCAN+rVV10": 2.2, "range": "0.44 eV, 23% of their mean size", "signs": "agree"}, "in_rev-vdW-DF2": {"move_off_the_site_Å": 0.7, "height_over_the_clean_face's_outermost_atoms_Å": -3.27, "nearest_neighbours_Å": {"Al": [2.67, 2.67, 2.68, 2.68, 2.68, 2.76, 2.76]}, "bader_charge_e": -0.68, "largest_move_of_a_film_atom_Å": 0.47, "it_and_its_neighbours_Å": "Zn 0.00 0.00 -3.27; Al -2.18 1.39 -2.58; Al 2.18 1.39 -2.58; Al -2.18 -1.39 -2.58; Al 2.18 -1.39 -2.58; Al 0.00 0.00 -0.58; Al 0.00 2.68 -3.96; Al 0.00 -2.68 -3.96"}}], "run_times": ["rev-vdW-DF2 single points on a crystal at several volumes in VASP, 3 runs (1 to 4 atoms): 398 to 471 s each on 16 vCPUs (AMD EPYC).", "RPBE single points on a crystal at several volumes in VASP, 3 runs (1 to 4 atoms): 25 to 73 s each on 16 vCPUs (AMD EPYC).", "BEEF-vdW single points on a crystal at several volumes in VASP, 3 runs (1 to 4 atoms): 263 to 571 s each on 16 vCPUs (AMD EPYC, Intel Xeon).", "r²SCAN+rVV10 single points on a crystal at several volumes in VASP, 3 runs (1 to 4 atoms): 97 to 232 s each on 16 vCPUs (AMD EPYC).", "a search with the learned potential PET-MAD, 3 runs (54 atoms): 40 to 105 s each on 16 vCPUs (AMD EPYC, Intel Xeon).", "rev-vdW-DF2 relaxation of a slab in VASP, with the learned potential PET-MAD choosing the steps, 4 runs (54 atoms): 358 to 558 s each on 16 vCPUs (AMD EPYC).", "rev-vdW-DF2 single point on a slab in VASP, with Bader's charges by critic2, 3 runs (54 atoms): 288 to 405 s each on 16 vCPUs (AMD EPYC, Intel Xeon).", "RPBE, BEEF-vdW and r²SCAN+rVV10 single points on a slab in VASP, 3 runs (54 atoms): 1,799 to 2,849 s each on 16 vCPUs (AMD EPYC).", "rev-vdW-DF2 test for spin in VASP, 3 runs (54 atoms): 718 to 3,797 s each on 16 vCPUs (AMD EPYC)."]}